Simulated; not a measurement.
{"formula": "Cs2KRh(CN)6", "space_group": "P2_1/c", "property": "electronic permittivity and Born charges", "method": {"name": "HSE06 perturbation theory, with the ions held, on the structure from r²SCAN", "program": "dft", "known_error": "In our tests of HSE06 on 19 crystals without moments, the electronic permittivity was typically 2% from the measured one, and at worst 35% too low."}, "notes": ["The indices and the reflectance, at normal incidence, hold well below the gap and above the vibrations, and the polarisability is by Clausius and Mossotti's relation. A single permittivity is a mean over directions, and the single index and the reflectance follow from the mean electronic permittivity. The principal indices are listed lowest first, and the birefringence is their spread.", "Tensors have x along a and y in the plane of a and b, and a Born tensor is that of the atom at its site's listed position, with a row for each direction of the field. An element's sites are numbered in the structure's order.", "The structure's stability wasn't tested in HSE06.", "The remaining notes are on the crystal's structure and ground state.", "The gap in r²SCAN is typically 20 to 30% too narrow, by our tests."], "values": {"electronic_permittivity": 2.31, "refractive_index": 1.52, "principal_refractive_indices": [1.514, 1.519, 1.528], "birefringence": 0.013, "reflectance_below_the_gap": 0.043, "electronic_polarisability_Å3_per_formula_unit": 26.0, "electronic_permittivity_tensor": [[2.32, 0, 0.02], [0, 2.31, 0], [0.02, 0, 2.31]], "born_charges_e": [{"site": "Cs", "mean": 1.25, "tensor": [[1.26, 0.04, 0.07], [0.08, 1.28, 0.03], [-0.03, 0.1, 1.21]]}, {"site": "K", "mean": 1.31, "tensor": [[1.26, 0.11, -0.14], [-0.08, 1.35, 0.04], [0.13, 0.07, 1.31]]}, {"site": "Rh", "mean": -0.48, "tensor": [[-0.48, -0.01, 0.01], [-0.02, -0.48, 0.04], [-0.03, 0, -0.49]]}, {"site": "C1", "mean": 0.36, "tensor": [[0.52, -0.21, 0.1], [-0.19, 0.32, -0.06], [0.11, -0.06, 0.23]]}, {"site": "C2", "mean": 0.39, "tensor": [[0.37, -0.24, 0.05], [-0.22, 0.53, -0.1], [0.07, -0.13, 0.26]]}, {"site": "C3", "mean": 0.38, "tensor": [[0.25, 0.05, -0.14], [0.05, 0.22, -0.09], [-0.13, -0.06, 0.66]]}, {"site": "N1", "mean": -0.91, "tensor": [[-1.14, 0.33, -0.11], [0.3, -0.89, 0.07], [-0.14, 0.06, -0.69]]}, {"site": "N2", "mean": -0.95, "tensor": [[-0.89, -0.33, -0.12], [-0.32, -1.23, -0.23], [-0.12, -0.22, -0.72]]}, {"site": "N3", "mean": -0.93, "tensor": [[-0.77, 0.03, 0.21], [0.05, -0.67, 0.14], [0.19, 0.11, -1.35]]}]}, "structure": {"cell": {"a": 7.743, "b": 8.266, "c": 13.511, "beta": 124.11}, "sites": [["Cs", "4e", 0.2218, 0.0742, 0.7473], ["K", "2a", 0, 0, 0], ["Rh", "2d", 0.5, 0, 0.5], ["C", "4e", 0.2539, 0.1312, 0.4653], ["C", "4e", 0.3272, 0.7021, 0.955], ["C", "4e", 0.41, 0.0261, 0.3299], ["N", "4e", 0.1084, 0.2056, 0.4426], ["N", "4e", 0.2241, 0.6824, 0.4276], ["N", "4e", 0.3589, 0.0448, 0.2317]], "relaxed_in": "r²SCAN", "starting_structure": "a calculated one from the Open Quantum Materials Database"}, "ground_state": {"method": "r²SCAN", "program": "dft", "energy_above_hull_meV_per_atom": 1, "magnetic_order": "none"}, "run_times": {"this_property": ["HSE06 single point (32 atoms, 4 k-points): 18 s on 16 vCPUs (Intel Xeon).", "HSE06 DFPT permittivity and Born charges with their ground state (32 atoms, 4 k-points, further k-points of its own for the field's response): 1.8 min on 32 vCPUs (Intel Xeon).", "Together these used 63 vCPU-minutes."]}}